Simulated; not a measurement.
{"formula": "Zn3Sb2", "space_group": "P-42_1m", "property": "Mössbauer parameters", "of": {"nucleus": "121Sb"}, "method": {"name": "r²SCAN", "program": "dft", "known_error": "In our tests its isomer shifts missed 16 measured ones by 0.5 mm/s on average, and its quadrupole couplings missed 83 measured ones of various elements, three of them Sb's, by 10% in the median."}, "notes": ["The parameters are for atoms at rest. Velocities are for the γ ray of 37.13 keV. The coupling is eQVzz, for the ground level's tabulated quadrupole moment Q of −543 mb (Stone, IAEA, INDC(NDS)-0833, 2021).", "The isomer shift is against InSb, from the density at the nucleus by a straight line that is fitted to the measured shifts of 16 sites. In our tests that line put InSb itself at +0.47 mm/s, and not at zero. How well it ranks similar crystals hasn't been tested.", "Spin–orbit coupling is left out, which can move the gradients at and beside Sb. In our tests it moved some heavy elements' by next to nothing, and Bi's in Bi₂Se₃ by over half."], "caution": "The crystal's structure or ground state is in some doubt; see the notes after the results.", "structure": {"cell": {"a": 7.021, "c": 4.727}, "sites": [["Zn", "2a", 0, 0, 0], ["Zn", "4e", 0.1341, 0.6341, 0.2406], ["Sb", "4e", 0.2604, 0.7604, 0.7292]], "relaxed_in": "r²SCAN", "starting_structure": "a calculated one from the Open Quantum Materials Database"}, "values": {"sites": {"Sb": {"isomer_shift_mm_per_s": 0.46, "quadrupole_coupling_mm_per_s": 1.64, "Vzz_1e21_V_per_m2": -3.73, "asymmetry": 0.58, "Vzz_axis": "at 17° to its shortest bond (to Zn)"}}}, "ground_state": {"method": "r²SCAN", "program": "dft", "energy_above_hull_meV_per_atom": 10, "magnetic_order": "none"}, "notes_on_the_results": {"notes": ["By Löwdin's projections, Sb's valence shell holds 1.83 s and 4.40 p electrons, of which the p orbital along the axis of Vzz holds 1.49 electrons, and the two across it 1.45 each on average. These counts move charge from anions to cations, so they compare only between sites with like neighbours, and to about 0.03 electron. In our tests an imbalance of under 0.2 electron followed the gradient poorly. In a few test crystals an s electron was worth about −19 mm/s of shift, and a p electron +1.", "The remaining notes are on the crystal's structure and ground state.", "Another structure of this formula, one from OQMD in space group C2/m, lies 6 meV per atom below the crystal."]}, "run_times": {"this_property": ["r²SCAN single point with electric field gradients (10 atoms, 1,764 k-points): 27 s on 16 vCPUs (AMD EPYC).", "r²SCAN single point with electric field gradients (10 atoms, 784 k-points): 51 s on 4 vCPUs (AMD EPYC).", "r²SCAN single point (10 atoms, 350 k-points): 39 s on 4 vCPUs (AMD EPYC).", "Together these used 13 vCPU-minutes."]}}